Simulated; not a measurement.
{"formula": "Mn2IBr3", "space_group": "P-3m1", "property": "effective masses", "method": {"name": "r²SCAN+U+rVV10 without spin–orbit coupling or phonons, as the bare bands' conductivity masses, averaged over each edge's carriers at 300 K", "program": "The DFT code and BoltzTraP2 26.3.1", "known_error": "We have no test on magnets, whose masses depend strongly on the functional and the U."}, "notes": ["A carrier's mass is the harmonic mean over directions.", "The distance to the next band is the least at one k-point, among the states within 0.1 eV of the edge.", "Spin–orbit coupling on its heavy atoms can change the masses markedly.", "Spin–orbit coupling splits a degenerate valence top, and can make the holes' density-of-states mass lighter.", "The moments are held in their order, which a real crystal may have lost at 300 K. Another order, even of nearly the same energy, can halve or double a heavy mass.", "Values are capped at 50 mₑ. A heavier mass is only rough, and the interpolation's noise can make it far too light.", "These masses can depend strongly on the U, and with the same U two codes differed by a quarter in one of our tests. Real carriers in such a crystal may hop as small polarons, which are left out.", "The remaining notes are on the crystal's structure and ground state.", "In our tests on five chlorides and bromides, the gap in r²SCAN with a U was up to 1.5 eV too narrow.", "With spin–orbit coupling a gap in r²SCAN+U+rVV10 is usually too narrow, so it needn't be nearer the real one than the gap without.", "r²SCAN+U+rVV10 can choose the wrong magnetic order, or give one to a crystal that really has none."], "caution": "The crystal's structure or ground state is in some doubt; see the notes after the results.", "structure": {"cell": {"a": 7.861, "c": 6.486}, "sites": [["Mn", "1a", 0, 0, 0], ["Mn", "3e", 0.5, 0, 0], ["I", "2d", "1/3", "2/3", 0.2717], ["Br", "6i", 0.1665, 0.8335, 0.7709]], "relaxed_in": "r²SCAN+U+rVV10 (U = 1.7 eV on Mn)", "starting_structure": "a calculated one from the Alexandria database"}, "values": {"electron_mass_mₑ": 1.9, "electron_masses_by_direction_mₑ": {"in the ab plane": 1.3, "along c": "over 50"}, "electron_density_of_states_mass_mₑ": 2.4, "effective_density_of_conduction_states_at_300_K_per_cm3": 9.5e+19, "distance_to_the_next_conduction_band_of_its_spin_eV": 0.04, "hole_mass_mₑ": 1.7, "hole_masses_by_direction_mₑ": {"in the ab plane": 1.2, "along c": "over 50"}, "hole_density_of_states_mass_mₑ": 3.6, "effective_density_of_valence_states_at_300_K_per_cm3": 1.7e+20, "distance_to_the_next_valence_band_of_its_spin_eV": 0.0}, "ground_state": {"method": "r²SCAN+U+rVV10", "program": "dft", "energy_above_hull_meV_per_atom": 7, "magnetic_order": "antiferromagnetic"}, "notes_on_the_results": {"notes": ["Electrons: 1.30 mₑ in the ab plane and 100 along c, with a harmonic mean of 1.94. Their density-of-states mass, with all bands and valleys, is 2.42 mₑ. At the edge's own wavevector, the next band of its spin lies 0.06 eV higher. Among the states within 0.1 eV of the edge, that vertical distance falls to about 0.04 eV.", "Holes: 1.17 mₑ in the ab plane and 330 along c, with a harmonic mean of 1.75. Their density-of-states mass, with all bands and valleys, is 3.61 mₑ. Two bands of one spin meet at the edge, to within 5 meV.", "The magnetic cell is twice as large as the crystal's primitive cell. That folds the bands, so the next band can be the same one, brought from another wavevector.", "The remaining notes are on the crystal's structure and ground state.", "The ground state's band edges weren't searched for again with spin–orbit coupling, so its gap with that may be too wide."]}, "run_times": {"this_property": ["r²SCAN+U+rVV10 single point with band energies, 7 runs (24 atoms, 75 k-points, spin-polarised): from 36 s (bands at 19 k-points) to 3.6 min (bands at 160 k-points) on 16 vCPUs, summing to 13 min.", "BoltzTraP2, band interpolation and Boltzmann transport (24 atoms, 20 bands, 192 irreducible k-points): 10 s on 4 vCPUs (AMD EPYC).", "Together these used 3.6 vCPU-hours."]}}